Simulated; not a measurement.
{"formula": "Sr6ScAl(BO3)6", "space_group": "R-3", "property": "point defect", "of": {"defect": "B vacancy"}, "method": {"name": "HSE06 supercell at one k-point, with the atoms held where r²SCAN left them after a search in PBEsol, and corrected for its size", "program": "VASP 6.6.1, with our DFT code for the band gap and the permittivities, and pydefect 0.10.1 for the correction"}, "notes": ["Charges from +3 to −3 were calculated, in a supercell of 128 atoms whose images lie 12.0 Å apart. There, at one mean-value k-point, away from Γ, VASP relaxed 44 defect structures with PBEsol, and then, with r²SCAN, the best at each charge that the defect held. A relaxation stops, often at its first step in the second functional, once it is predicted to gain under 4 meV more in the first or 8 meV in the second, and that gain is counted. One that runs out of steps may have up to 50 meV left. The size correction (after Kumagai and Oba) uses a static permittivity of 9.9 to 10.5 by axis.", "VASP then ran HSE06 on six of the defect's structures and on the perfect cell, with the atoms held. Those are the states that were stable in r²SCAN or might become so, and the hybrid hasn't tested any other charge. The valence-band top is the perfect cell's highest level, moved by r²SCAN's step from its k-point to the true top, and the gap of 6.9 eV is HSE06's by our DFT code.", "At a charge of −1 or above, the vacancy's holes can bond the anions around it in many ways. So further starting structures brought those anions together, or moved one towards the empty site. The most promising new structures, if any, were also relaxed in r²SCAN, and count where it finds them clearly lower. A still lower one isn't ruled out.", "Only the nearest neighbours are listed, so longer bonds may be left out.", "The remaining notes are on the crystal's structure and ground state.", "The gap in r²SCAN is typically 20 to 30% too narrow, by our tests."], "caution": "Some of these results are doubtful; see the notes after them.", "structure": {"cell": {"a": 12.04, "c": 9.002}, "sites": [["Sr", "18f", 0.0401, 0.4727, 0.305], ["Sc", "3a", 0, 0, 0], ["Al", "3b", 0, 0, 0.5], ["B", "18f", 0.056, 0.1864, 0.2388], ["O", "18f", 0.0108, 0.2643, 0.1914], ["O", "18f", 0.0279, 0.8754, 0.1428], ["O", "18f", 0.0439, 0.1501, 0.3862]], "relaxed_in": "r²SCAN", "starting_structure": "a calculated one from the Materials Cloud three-dimensional crystals database, as copied in the data set Massive Atomic Diversity"}, "values": {"host_band_gap_eV": 6.89, "stable_charges": [2, 1, -1, -3], "further_charges_may_be_stable": true, "transition_levels": [{"charges": "+2/+1", "above_valence_band_eV": 0.74, "below_conduction_band_eV": 6.15}, {"charges": "+1/-1", "above_valence_band_eV": 2.29, "below_conduction_band_eV": 4.6}, {"charges": "-1/-3", "above_valence_band_eV": 3.34, "below_conduction_band_eV": 3.55}]}, "ground_state": {"method": "r²SCAN", "program": "our DFT code", "energy_above_hull_meV_per_atom": 0, "magnetic_order": "none"}, "notes_on_the_results": {"notes": ["As the Fermi level rises through the gap, the defect's charge goes from +2 to +1, then −1, then −3. (+2/+1) lies 0.74 eV above the valence-band top and 6.15 eV below the conduction-band bottom. (+1/−1) lies 2.29 eV above the valence-band top and 4.60 eV below the conduction-band bottom. It takes more than one electron at once, but there the charge 0 lies 0.00 eV higher, so near that a negative U isn't shown. (−1/−3) lies 3.34 eV above the valence-band top and 3.55 eV below the conduction-band bottom. It takes more than one electron at once (negative U), and there the charge −2 lies 0.18 eV higher.", "Counting from the valence-band top, the study from r²SCAN's energies, in the same gap, has (+2/+1) at 0.81 eV; (+1/0) at 2.16 eV; (0/−1) at 2.28 eV; (−1/−2) at 3.28 eV; (−2/−3) at 3.28 eV.", "At a charge of −3, its 3 nearest O (at first 1.38 Å away) move by 0.2 to 0.6 Å outwards. At a charge of −1, one O atom nearby moves 1.2 Å, and then has 1 O at 1.51 Å, while one other O atom moves 0.8 Å away from the site. At a charge of +1, one O atom nearby moves 1.2 Å, into the empty site, and then has 2 O at 1.46 Å. At a charge of +2, with one unpaired electron and 96% of the atoms' spin on three O, one O atom nearby moves 1.2 Å, into the empty site, and then has 2 O at 1.36 Å.", "At a charge of 0, HSE06 leaves a force of 1.3 eV/Å, net of any in the perfect cell, on an atom of a localised state that misses being stable by 0.00 eV, so that state might gain up to some tenths of an eV by relaxing.", "In the study in r²SCAN, the last hole at a charge of +2 is bound hardly more deeply, if at all, than one that traps itself in the perfect crystal, which gains 0.92 eV with its self-interaction avoided. So it may belong or pass to the host, and that charge may not be stable. HSE06 often makes so wide a gap too narrow, by a few tenths of an eV or, in the widest, by over 2 eV, so levels may lie further from one edge or both than is given, and one just inside the true gap may be missed."], "on_the_method": {"known_error": "This sort of defect wasn't checked systematically, but donors' levels deeper than 0.1 eV were 0.3 eV from measured ones on average, and anion vacancies' 0.5 eV."}}, "run_times": {"this_property": ["Our DFT code, r²SCAN single point (32 atoms, 3×3×3 k-mesh): 7 s on 4 vCPUs (Intel Xeon 6975P-C).", "Our DFT code, HSE06 single point with band energies (32 atoms, 3×3×3 k-mesh, bands at 4 k-points): 2.0 min on 16 vCPUs (AMD EPYC).", "Our DFT code, r²SCAN single point with band energies (32 atoms, 4×4×4 k-mesh, bands at 4 k-points): 4 s on 16 vCPUs (AMD EPYC).", "Our DFT code, r²SCAN DFPT Γ-point phonons, permittivity and Born charges with their ground state (32 atoms, 3×3×3 k-mesh, further k-points of its own for the field's response): 55 s on 16 vCPUs (AMD EPYC).", "pydefect, finite-size charge corrections, 55 runs: 2 to 4 s each on 4 vCPUs, summing to 2.2 min.", "Its runs, timed or not, include those on the perfect crystal, and the semilocal search for the defect's structures."]}}